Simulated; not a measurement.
{"formula": "Ca5Al2Si2N8", "space_group": "Pbcn", "property": "lattice thermal conductivity", "of": {"temperature_K": 600}, "method": {"name": "the phonons' Boltzmann equation with three-phonon, four-phonon and isotope scattering, and wave-like tunnelling between branches, on forces from r²SCAN", "program": "The DFT code, phono3py 4.13 and FourPhonon 1.3, with our own scripts for the force constants", "known_error": "In our test of r²SCAN near 300 K on 44 crystals that are bonded in three dimensions, it lay typically 13% above single crystals' measured values and 50% above polycrystals', and one in ten was off by a factor of 2."}, "notes": ["The crystal is taken as perfectly ordered, and any mixing of its elements on one kind of site, as in a solid solution, would usually lower the conductivity, and greatly if their masses differ widely.", "The conductivity is a mean over directions, for the perfect lattice as it is at 0 K, whether or not that survives to this temperature.", "The force constants were fitted to the forces in 36 randomly displaced supercells, with Born charges found by perturbation theory with r²SCAN.", "The strongest bonds set the cubic forces' share, which says little of a loosely held atom.", "The carriers' medians are weighted by the heat that each mode carries, and that of the free path needn't be the product of the other two. These medians follow whichever modes still carry the heat, so more scattering can raise them.", "Branches are counted from the lowest at each wavevector.", "The phonons' mesh has 45 wavevectors, and a listed mode's share of the heat is that of all its equivalent wavevectors together. The modes nearest Γ also stand for the longer waves that the mesh misses, so their shares, and those of the lowest frequencies, depend on the mesh.", "Tunnelling between branches is in the conductivity, and is left out of the shares of the heat and of the medians.", "An element's sites are numbered in the order in which the structure lists them.", "Wavevectors q are in the reciprocal axes of the conventional cell.", "The remaining notes are on the crystal's structure and ground state.", "The gap in r²SCAN is typically 20 to 30% too narrow, by our tests."], "caution": "Some of these results are doubtful; see the notes after them.", "values": {"conductivity_W_per_m_K": 2.8, "conductivity_by_axis_W_per_m_K": null, "isotopically_pure_conductivity_W_per_m_K": 2.8, "conductivity_in_100_nm_grains_W_per_m_K": 2.4, "frequency_below_which_heat_is_carried_in_100_nm_grains_cm-1": {"50%": 85, "90%": 433}, "percent_of_heat_by_the_lowest_three_branches_in_100_nm_grains": 51, "lattice_thermal_diffusivity_mm2_per_s": 0.96, "isochoric_heat_capacity_MJ_per_m3_K": 2.9, "heat_carriers": {"median_free_path_nm": 14, "median_speed_km_per_s": 4.4, "median_lifetime_ps": 3.1, "percent_of_heat_capacity_that_carries_half_the_heat": 0.43}, "frequency_below_which_heat_is_carried_cm-1": {"50%": 73, "90%": 378}, "percent_of_heat_by_frequency_cm-1": {"0 to 100": 66, "100 to 200": 15, "200 to 300": 7, "300 to 400": 3, "400 to 500": 3, "500 to 600": 3, "over 600": 3}, "percent_of_heat_by_branch": {"1": 26, "2": 23, "3": 8, "4": 7, "5": 3, "6": 0, "7 to 204": 33}, "modes_that_carry_the_most_heat": [{"branch": 2, "at": "q = (0, 0, 1/3)", "equivalent_wavevectors": 2, "frequency_cm-1": 37, "speed_km_per_s": 5.0, "lifetime_ps": 21, "percent_of_heat": 7.4}, {"branch": 4, "at": "q = (0, 0, 1/3)", "equivalent_wavevectors": 2, "frequency_cm-1": 66, "speed_km_per_s": 8.8, "lifetime_ps": 5.2, "percent_of_heat": 5.5}, {"branch": 1, "at": "q = (0, 1/5, 0)", "equivalent_wavevectors": 2, "frequency_cm-1": 55, "speed_km_per_s": 4.9, "lifetime_ps": 9.0, "percent_of_heat": 5.2}, {"branch": 1, "at": "q = (0, 0, 1/3)", "equivalent_wavevectors": 2, "frequency_cm-1": 32, "speed_km_per_s": 4.5, "lifetime_ps": 19, "percent_of_heat": 5.1}, {"branch": 3, "at": "q = (0, 1/5, 0)", "equivalent_wavevectors": 2, "frequency_cm-1": 92, "speed_km_per_s": 7.5, "lifetime_ps": 2.9, "percent_of_heat": 3.9}, {"branch": 1, "at": "q = (1/3, 0, 1/3)", "equivalent_wavevectors": 4, "frequency_cm-1": 70, "speed_km_per_s": 4.5, "lifetime_ps": 4.4, "percent_of_heat": 3.8}, {"branch": 1, "at": "q = (1/3, 0, 0)", "equivalent_wavevectors": 2, "frequency_cm-1": 54, "speed_km_per_s": 4.2, "lifetime_ps": 7.4, "percent_of_heat": 3.6}, {"branch": 1, "at": "q = (0, 1/5, 1/3)", "equivalent_wavevectors": 4, "frequency_cm-1": 63, "speed_km_per_s": 4.6, "lifetime_ps": 4.3, "percent_of_heat": 3.5}], "heat_capacity_weighted_anharmonic_linewidth_percent_of_frequency": 3.7, "cubic_forces_at_classical_thermal_displacements_percent_of_harmonic": 20, "four_phonon_percent_of_heat_carrying_phonons_scattering": 14, "tunnelling_percent_of_conductivity": 35}, "structure": {"cell": {"a": 9.225, "b": 6.141, "c": 15.448}, "sites": [["Ca", "4c", 0, 0.1384, 0.25], ["Ca", "8d", 0.141, 0.1259, 0.5748], ["Ca", "8d", 0.1976, 0.1698, 0.8964], ["Al", "8d", 0.1451, 0.411, 0.737], ["Si", "8d", 0.0065, 0.4064, 0.4294], ["N", "8d", 0.0188, 0.4275, 0.8385], ["N", "8d", 0.0466, 0.1409, 0.4097], ["N", "8d", 0.1409, 0.4858, 0.0052], ["N", "8d", 0.2242, 0.1362, 0.7328]], "relaxed_in": "r²SCAN", "starting_structure": "a calculated one from the Materials Project"}, "ground_state": {"method": "r²SCAN", "program": "dft", "energy_above_hull_meV_per_atom": 0, "magnetic_order": "none"}, "notes_on_the_results": {"notes": ["The values by direction aren't settled, since the mesh of phonons is too coarse for them.", "The conductivity would be 13% higher without four-phonon scattering, and unchanged in the relaxation-time approximation.", "Our own correction for the longest sound waves, which phono3py's mesh samples poorly, gives 13% of the conductivity.", "The grains' walls are taken to scatter every phonon. The conductivity in grains includes 0.98 W/(m K) of tunnelling, which was calculated again with the walls' scattering added to the modes' widths.", "Tunnelling isn't calculated again for the mean values without four-phonon scattering and with one isotope of each element, but is held at 0.98 W/(m K).", "By the fitted force constants, the lowest optical mode at Γ is 91 cm⁻¹, moving the atoms mostly along a, with 43% of its kinetic energy on Ca (30% on Ca1), 27% on Al and 26% on N (13% on N1); and the lowest mode of the waves that double the cell, at q = (0, 0, 1/2), is 48 cm⁻¹, moving the atoms mostly along a, with 47% of its kinetic energy on Ca (19% on Ca3 and 19% on Ca2), 26% on N, 14% on Al and 12% on Si. A mode can be low because its atoms are heavy, so these shares needn't show which atom is held most loosely.", "A separate calculation of its harmonic spectrum, by frozen waves, found no imaginary mode at its own wavevectors."]}, "run_times": {"this_property": ["Drawing of randomly displaced supercells: 9 s on 4 vCPUs (AMD EPYC).", "r²SCAN single point, 40 runs: from 16 s (204 atoms, 2 k-points) to 2.7 min (340 atoms, 2 k-points) on 16 vCPUs, summing to 39 min.", "r²SCAN DFPT permittivity and Born charges with their ground state (68 atoms, 12 k-points, further k-points of its own for the field's response): 69 s on 16 vCPUs (AMD EPYC).", "phono3py and FourPhonon, phonon Boltzmann transport with three-phonon scattering and randomly sampled four-phonon processes, after a fit of force constants to given forces (68 atoms, 45 three-phonon q-points): 18 min on 16 vCPUs (AMD EPYC).", "Together these used 16 vCPU-hours."]}}